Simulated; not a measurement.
{"formula": "V8C7", "space_group": "P4_332", "property": "core-level shift in X-ray photoemission", "of": {"line": "C 1s", "reference": "graphite, in space group 194"}, "method": {"name": "r²SCAN without spin–orbit coupling, with a core electron lifted to the Fermi level on one atom in a supercell of 60 atoms, and the valence electrons relaxed (ΔSCF). Our own script subtracts the reference crystal's result", "program": "VASP 6.6.1", "known_error": "In our tests on 43 lines of metals it missed the measured shifts by 0.3 eV on average, and Pd's and Pt's in intermetallics were about 0.6 too high."}, "notes": ["The sites of C are numbered as the structure lists them, and a value without a site is the mean over its atoms.", "A positive shift is a higher binding energy than the reference's. The initial-state part is from the level's depth in the ground state, and the screening part is positive where the hole is screened less well than in the reference. Satellites, vibrations and surfaces are left out.", "The level's depth is from the crystal's own cell, and the screening part from two runs of the supercell with the same settings, with the hole and without. There the hole's atom is a species of its own, and the others may have softer PAW files.", "The reference was calculated at its measured structure."], "structure": {"cell": {"a": 8.3}, "sites": [["V", "8c", 0.3783, 0.3783, 0.3783], ["V", "24e", 0.1051, 0.1312, 0.8779], ["C", "4a", 0.125, 0.125, 0.125], ["C", "12d", 0.125, 0.3742, 0.8758], ["C", "12d", 0.125, 0.6293, 0.6207]], "relaxed_in": "r²SCAN", "starting_structure": "a calculated one from the Materials Project"}, "values": {"binding_energy_from_the_fermi_level_eV": 282.61, "binding_energy_shift_eV": -1.79, "initial_state_part_eV": -0.51, "screening_part_eV": -1.28, "binding_energy_from_the_fermi_level_by_site_eV": {"C1": 282.55, "C2": 282.56, "C3": 282.69}, "binding_energy_shift_by_site_eV": {"C1": -1.85, "C2": -1.84, "C3": -1.71}, "initial_state_part_by_site_eV": {"C1": -0.55, "C2": -0.52, "C3": -0.48}, "screening_part_by_site_eV": {"C1": -1.3, "C2": -1.32, "C3": -1.23}, "counted_from": "the Fermi level", "reference_counted_from": "the Fermi level"}, "ground_state": {"method": "r²SCAN", "program": "our DFT code", "energy_above_hull_meV_per_atom": 3, "magnetic_order": "none"}, "run_times": {"this_property": ["VASP, r²SCAN ground state with its core levels, 2 runs: 23 s (4 atoms, 7,290 k-points) and 28 min (60 atoms, 256 k-points) on 16 vCPUs (AMD EPYC).", "VASP, r²SCAN ΔSCF core-level binding energy from a ground state and a core-hole run, 4 runs: from 6.3 min (96 atoms, 48 k-points) to 24 min (60 atoms, 54 k-points) on 16 vCPUs, summing to 67 min.", "Together these used 26 vCPU-hours.", "Its runs, timed or not, include those on its reference."]}}